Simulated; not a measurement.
{"formula": "Ba2VO(PO4)2", "space_group": "C2/c", "property": "relaxed structure and formation energy", "method": {"name": "r²SCAN+U (U = 1 eV on V)", "program": "dft", "known_error": "On oxides and halides with a U in our tests, it missed measured formation enthalpies by 0.03 eV per atom and volumes by 1% on average. Its competing phases and elements may have used any of our builds. Put on one zero, their energies agreed within 0.13 meV per atom in nine of ten, but about one magnetic run in fifty ended in another state."}, "notes": ["A learned potential took the relaxation's first steps, and DFT finished it. No distortion of lower symmetry was looked for, except any that an order of spins or orbitals brings, so the crystal may be unstable against one.", "The hull is built from a list of measured and predicted phases of these elements, in the same method. Most of those were relaxed by a learned potential and then loosely by DFT, which in a few left the potential's cell as it was.", "The energies of the metals with a U, and of O₂, F₂ and Cl₂, each have a shift that is fitted to measured formation enthalpies.", "A label such as O1 counts that element's sites, in the structure's order.", "The formation energy is relative to bcc Ba, V's fitted energy, black P (measured enthalpies usually start from red P or else from white P, which lies higher) and O₂'s fitted energy.", "In our tests on six oxides and oxyhalides of Ti or V with one d electron, the gap in r²SCAN with a U was 0.1 to 0.7 eV too narrow in three, but about 0.8 too wide in the three whose measured gaps are only 0.1 to 0.2 eV.", "r²SCAN+U can choose the wrong magnetic order, or give one to a crystal that really has none.", "A U can give moments to a compound with one d electron that really has none, as it does the metal SrVO₃, and VO₂, whose ions really pair."], "caution": "Some of these results are doubtful; see the notes after them.", "structure": {"cell": {"a": 17.633, "b": 5.483, "c": 9.453, "beta": 110.28}, "sites": [["Ba", "8f", 0.1628, 0.0183, 0.3271], ["V", "4e", 0, 0.5655, 0.25], ["P", "8f", 0.1306, 0.4688, 0.5743], ["O", "4e", 0, 0.8626, 0.25], ["O", "8f", 0.0556, 0.401, 0.4351], ["O", "8f", 0.1037, 0.4868, 0.7149], ["O", "8f", 0.1694, 0.29, 0.0582], ["O", "8f", 0.1909, 0.2572, 0.6016]], "relaxed_in": "r²SCAN+U (U = 1 eV on V)", "before_relaxation": {"source": "a calculated one from the Materials Project", "space_group": "C2/c", "cell": {"a": 17.863, "b": 5.559, "c": 9.6, "beta": 109.8}, "sites": [["Ba", "8f", 0.1632, 0.0172, 0.3281], ["V", "4e", 0, 0.5637, 0.25], ["P", "8f", 0.1305, 0.4709, 0.5734], ["O", "4e", 0, 0.8647, 0.25], ["O", "8f", 0.0569, 0.4034, 0.4353], ["O", "8f", 0.1028, 0.4911, 0.7124], ["O", "8f", 0.1697, 0.2899, 0.0578], ["O", "8f", 0.1902, 0.2595, 0.6017]]}}, "values": {"formation_energy_eV_per_atom": -2.994, "energy_above_hull_meV_per_atom": 0, "band_gap_eV": 2.3, "gap_is_direct": false, "least_direct_gap_eV": 2.32, "density_g_per_cm3": 4.12, "volume_Å3_per_atom": 15.31, "magnetic_order": "ferromagnetic", "kind_of_order_is_decided_in_this_method": false, "net_moment_μB_per_formula_unit": 1.0, "dimensions_of_bonding": 3, "is_polar": false, "nearest_neighbours_Å": {"P–O": 1.52, "V–O": 1.63, "Ba–O": 2.72}, "neighbours": {"Ba": "10 O at 2.72 to 3.22 Å", "V": "5 O (1 at 1.63, 2 at 1.91 and 2 at 1.99 Å) [VO₅ trigonal bipyramid]", "P": "4 O at 1.52 to 1.56 Å", "O1": "1 V at 1.63 Å and 2 Ba at 2.84 Å", "O2": "1 P at 1.55 Å, 1 V at 1.91 Å (P–O–V 133°) and 1 Ba at 3.22 Å", "O3": "1 P at 1.56 Å, 1 V at 1.99 Å (P–O–V 135°) and 2 Ba at 2.97 and 3.02 Å", "O4 and O5": "1 P at 1.52 to 1.53 Å and 3 Ba at 2.72 to 3.04 Å"}, "shortest_distances_of_other_pairs_Å": {"Ba–P": 3.43, "Ba–V": 3.67}, "lowest_mixture_of_other_formulas": [{"formula": "Ba3V2O3(PO4)3", "space_group": "P2_12_12_1", "share_of_atoms": 0.469, "formation_energy_eV_per_atom": -2.924, "structure_is_from": "the Materials Project"}, {"formula": "Ba2P2O7", "space_group": "Pnma", "share_of_atoms": 0.449, "formation_energy_eV_per_atom": -3.112, "structure_is_from": "the Materials Project"}, {"formula": "V3O5", "space_group": "P-1", "share_of_atoms": 0.082, "formation_energy_eV_per_atom": -2.519, "structure_is_from": "the Materials Project"}], "energy_above_that_mixture_meV_per_atom": -19}, "measured": ["Measured at an unlisted temperature, in space group C2: a = 17.687 Å, b = 5.443 Å, c = 9.471 Å and β = 109.98° (Zeitschrift für Naturforschung B 51, 1290, 1996; COD 2002794). The relaxed volume is the same. The relaxed crystal is more symmetric than the measured one: its cell's shape differs by strains of up to 0.7%, and its atoms are displaced by up to 0.14 Å.", "Measured on Ba2VP2O9 (C2): volume 15.30 Å³/atom (diffraction)."], "notes_on_the_results": {"notes": ["The lowest orders that were compared lie within 1 meV per magnetic atom of each other, so in this method the crystal would order only below about 10 K, if at all, unless other pairs of spins couple more strongly.", "Through its 10 O, Ba shares edges with 6 Ba, 2 V and 4 P, and corners with 3 Ba and 1 P. Through its 5 O, V shares edges with 4 Ba, and corners with 4 P. Through its 4 O, P shares edges with 4 Ba, and corners with 1 Ba and 2 V.", "No other structure of this formula was found to lie lower.", "The relaxed crystal is itself among the listed phases, one from the Materials Project, and the Materials Project or the COD lists a sample in its space group.", "The magnetic order is undecided, since the lowest states are too close to rank with confidence.", "Occupations of the d shells' natural orbitals, out of 1 for each spin, with U = 1 eV on V: V, majority 0.99, 0.36, 0.29, 0.26, 0.24 and minority 0.31, 0.24, 0.23, 0.21, 0.08.", "The electrons with a U may settle in several states, and this is the lowest that a search found in this cell.", "The band gap is indirect, from Γ to the zone-boundary point k = (1, 0, 0). Both edges of the gap belong to the majority spin. The least direct gap within one spin lies at the zone-boundary point k = (1, 0, 0). Here k is in the reciprocal axes of the conventional cell."]}, "run_times": {"relaxation_and_ground_state": ["The learned potential PET-OMat, first guess at the structure, which DFT may not use (28 atoms): 11 s on 4 vCPUs (AMD EPYC).", "r²SCAN+U single point, 17 runs (spin-polarised): from 9 s (28 atoms, 24 k-points, light settings) to 46 s (56 atoms, 60 k-points) on 16 vCPUs (AMD EPYC), summing to 5.6 min.", "r²SCAN+U single point, 3 runs (28 atoms, light settings): from 13 s (24 k-points) to 21 s (16 k-points, spin-polarised) on 4 vCPUs (AMD EPYC), summing to 55 s.", "r²SCAN+U search for the lowest filling of the orbitals, 2 runs (28 atoms, 9 k-points, spin-polarised, light settings): 16 to 20 s each on 4 vCPUs (AMD EPYC).", "r²SCAN+U relaxation (28 atoms, 24 k-points, spin-polarised, 7 steps): 26 s on 16 vCPUs (AMD EPYC).", "r²SCAN+U single point with band energies, 2 runs (28 atoms, 120 k-points, spin-polarised): 35 s (bands at 19 k-points) and 37 s (bands at 42 k-points) on 16 vCPUs (AMD EPYC).", "Together these used 2.0 vCPU-hours."]}}